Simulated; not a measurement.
{"formula": "NiCl2", "space_group": "R-3m", "property": "the electronic and static permittivities, Born charges and optical vibrations at Γ", "method": {"name": "the dielectric response, starting from the crystal as relaxed in r²SCAN+rVV10", "program": "our DFT code", "run_in": "PBEsol+U", "as_run": ["Perturbation theory here doesn't take r²SCAN+rVV10 with spin, so the crystal was relaxed again in PBEsol+U, with a U of 6.2 eV on Ni. Its cell is then 9.9% larger, and its gap on the k-mesh is 2.91 eV."], "in_general": "Perturbation theory gives the electronic permittivity and Born charges, without dispersion corrections. Where it can't take the ground state's functional, the crystal is relaxed in another. Harmonic vibrations give the ions' part. Against measurements, r²SCAN's electronic permittivity was typically 5% off (HSE06's 2%), at worst 31% high or 66% low, and the top frequency 3%. Across 120 crystals, r²SCAN's static permittivity was typically 4% off below 20, and 21% above. Our DFT code gives the electrons' response and force constants. A repeat uses VASP. Our own scripts take slopes where VASP gives only forces or Berry phases, impose symmetry and sum rules, find the modes, and apply Gonze and Lee's formulas.", "caveats": ["In our tests on other crystals, without a U, PBEsol's electronic permittivity was typically 10% above measurement, and more at narrow gaps."]}, "notes": ["Our DFT code calculated the response to a field and the vibrations at Γ by perturbation theory in PBEsol+U, for the relaxed crystal, in its magnetic order."], "caution": "Some of these results are doubtful; see the notes after them.", "structure": {"cell": {"a": 3.449, "c": 17.14}, "sites": [["Ni", "3a", 0, 0, 0], ["Cl", "6c", 0, 0, 0.2564]], "relaxed_in": "r²SCAN+rVV10", "starting_structure": "a measured one from the Crystallography Open Database"}, "values": {"electronic_permittivity": "3.55 (relaxed again to a c axis 9% longer than its ground state's)", "static_permittivity": "5.1 (relaxed again to a c axis 9% longer than its ground state's)", "refractive_index": "1.884 (relaxed again to a c axis 9% longer than its ground state's)", "birefringence": "0.322 (relaxed again to a c axis 9% longer than its ground state's)", "lowest_optical_vibration_at_Γ_in_cm⁻¹": "167 (relaxed again to a c axis 9% longer than its ground state's)", "highest_vibration_at_Γ_without_the_longitudinal_shift_in_cm⁻¹": "286 (relaxed again to a c axis 9% longer than its ground state's)", "highest_vibration_at_Γ_with_the_longitudinal_shift_in_cm⁻¹": 298}, "notes_on_the_results": {"notes": ["Perturbation theory here doesn't take r²SCAN+rVV10 with spin, so the crystal was relaxed again in PBEsol+U, with a U of 6.2 eV on Ni. Its cell is then 9.9% larger, and its gap on the k-mesh is 2.91 eV. In our tests on other crystals, without a U, PBEsol's electronic permittivity was typically 10% above measurement, and more at narrow gaps.", "Electronic permittivity ε∞, with the ions held: 3.94 in the plane of a and b and 2.77 along c, with a mean of 3.55. Well below the gap and above the vibrations, the mean gives a refractive index of 1.884, and the birefringence is 0.322, with the lower index for a field along c.", "Born charges in e, as means over directions: Ni +1.76 (principal values +0.90, +2.19 and +2.19), Cl −0.88 (principal values −1.10, −1.10 and −0.45).", "Static permittivity, with the ions free and the cell held: 6.18 in the plane of a and b and 3.00 along c, with a mean of 5.12. Of the 1.57 that the ions add to the mean, 1.49 comes from the vibration at 226 cm⁻¹ (kinetic energy 55% Ni and 45% Cl). The polar vibrations' mean frequency, weighted by what each adds and taken over inverse squares, is 228 cm⁻¹.", "Optical vibrations at Γ, without the longitudinal shift, in cm⁻¹: 167 (×2), 226* (×2), 255, 286*. Those marked * are infrared-active. The lowest one's kinetic energy is 100% Cl, and the highest one's 55% Ni and 45% Cl. With the field that a long polar wave brings, the highest frequency in any direction is 298 cm⁻¹.", "In PBEsol+U the crystal relaxed again to a c axis 9% longer than its ground state's. So a difference from a value for the ground state's structure may be partly the structure's."], "on_the_method": {"caveats": ["In PBEsol+U the crystal relaxed again to a c axis 9% longer than its ground state's. So a difference from a value for the ground state's structure may be partly the structure's."]}}, "run_times": {"this_calculation": ["Our DFT code, PBEsol+U single point (6 atoms, 100 k-points, spin-polarised): 5 s on 4 vCPUs (AMD EPYC).", "Our DFT code, PBEsol+U relaxation, 3 runs (6 atoms, spin-polarised): from 8 s (100 k-points, 2 steps) to 56 s (100 k-points, 11 steps) on 4 vCPUs (AMD EPYC), summing to 91 s.", "Our DFT code, PBEsol+U single point with band energies, 3 runs (6 atoms, 289 k-points, spin-polarised): from 9 s (bands at 57 k-points) to 10 s (bands at 60 k-points) on 4 vCPUs (AMD EPYC), summing to 28 s.", "Our DFT code, PBEsol+U DFPT Γ-point phonons, permittivity and Born charges with their ground state (6 atoms, 128 k-points, 128-point k-mesh for the field's response in a reduced basis, spin-polarised): 67 s on 16 vCPUs (AMD EPYC).", "Together these used 26 vCPU-minutes."]}}